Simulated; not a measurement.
{"formula": "SrCa2N2", "space_group": "P-3m1", "property": "spin–orbit splittings at the band edges", "method": {"name": "r²SCAN with spin–orbit coupling", "program": "dft", "known_error": "In our tests on 11 semiconductors with no atom heavier than tellurium, r²SCAN's split-off energies were typically 5% under the measured ones (in Carrier and Wei, arXiv:cond-mat/0403409), while its gaps are usually too narrow, and its spin splittings have had only one test against measurement (Sakano et al., arXiv:1205.3005)."}, "notes": ["The bands, and so the gap, were made self-consistent with spin–orbit coupling, with no atom moved.", "The crystal has an inversion, which with time reversal keeps every level twofold, so no band's spins are split.", "The remaining notes are on the crystal's structure and ground state.", "The gap in r²SCAN is typically 20 to 30% too narrow, by our tests."], "values": {"r²SCAN_gap_without_the_coupling_eV": 2.12, "r²SCAN_gap_with_the_coupling_eV": 2.12, "valence_top_at": "M", "conduction_bottom_at": "Γ", "valence_spin_splitting_meV": 0, "valence_spin_splitting_coefficient_α_eV_Å": 0, "conduction_spin_splitting_meV": 0, "conduction_spin_splitting_coefficient_α_eV_Å": 0}, "structure": {"cell": {"a": 3.973, "c": 6.75}, "sites": [["Sr", "1a", 0, 0, 0], ["Ca", "2d", "1/3", "2/3", 0.3515], ["N", "2d", "1/3", "2/3", 0.7442]], "relaxed_in": "r²SCAN", "starting_structure": "a calculated one from the Alexandria database"}, "ground_state": {"method": "r²SCAN", "program": "dft", "energy_above_hull_meV_per_atom": 37, "magnetic_order": "none"}, "notes_on_the_results": {"notes": ["Without the coupling, neither edge is a threefold level that lies clear of the other bands, so no split-off energy is given."]}, "run_times": {"this_property": ["r²SCAN+SOC single point with band energies (5 atoms, 144 k-points, with a search for the band edges over many further k-points): 6 s on 16 vCPUs (AMD EPYC)."]}}